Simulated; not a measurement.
{"title": "The resistivity that dilute Ta adds to TiSi2", "method": "Plane-wave PAW DFT in our DFT code, at 570 eV with a Fermi–Dirac smearing of 0.1 eV. In a small cell of 96 sites, r²SCAN relaxed each defect from one or more shaken starts with no symmetry, and the lowest end was searched for lower electronic and magnetic states in each functional but LAK, which is run without spin, and only where r²SCAN finds no moment. A moment that gains under 0.01 eV is dropped. That form, and up to two within 0.2 eV of it, were then relaxed with their symmetry held in a large cell of 192 sites at the crystal's own lattice, which chose between them. The resistivity is that of a lone defect in the infinite metal, to all orders in the large cell's self-consistent potential (on 3×3×3 k-points), and is averaged over its equivalent sites and orientations. One at.% is one defect for each 100 of the crystal's atoms. PBEsol, RPBE and LAK take the same structure, scaled to their own volume of the crystal. It's the cold, dilute limit, with no phonons, clusters or Kondo effect, and with no spin–orbit coupling unless that is named.", "our tests": "In our r²SCAN tests on about ten symmetric defects in six good metals, a denser mesh or a smearing of 0.04 eV changed the resistivity by at most 2%, and a cell of half the size by at most 4% (or 5% for one very weak scatterer). On 28 impurities' places, about twice as many fresh starts of the same kinds found nothing lower by more than about 0.01 eV, but other kinds of start often did. The functionals' spread is no bound on the error. Where H, B, C, N, O, F, P, S, Cl or Ar stands for a host atom, it was also searched from farther off that site. That found a lower form or pair at about one site in five, as their records say. Other guests had that search only in a few roomy hosts. About 600 of the searched sites also had a wider search in VASP, which led to a still lower form or pair at about 4% of them, so some of the rest probably have one too.", "lab check": "This method passed its lab check on elemental metals. The main method differed from the measured residual resistivities of 67 solutes and vacancies, in 12 elemental metals, by 30% on average, where our limit for passing is 35%. The 6 vacancies were off by a factor of 1.6 on average (5 too high), and the 12 solutes in cobalt by a factor of 1.6 on average (11 too low). The worst was a magnetic solute, too low by a factor of 4.9 in r²SCAN, but within a quarter in three other functionals. The main method differed from 6 less certain values, among them Ru's only two, by a factor of 2.3 on average. We found no measurement for Rh, Ir or a compound.", "host": {"formula": "TiSi2", "structure": "C54", "space group": "Fddd (70)", "a, b and c in r²SCAN, Å": [4.779, 8.229, 8.523]}, "defects": [{"defect": "Ta on the Ti site", "the added resistivity in the dilute limit, in µΩ·cm per at.%, as a mean over directions": {"r²SCAN": 1.34, "PBEsol": 1.3, "RPBE": 1.33, "LAK": 1.26}, "the methods' range, as % of their mean": 6, "that resistivity along each axis, in r²SCAN": {"a": 1.3, "b": 1.25, "c": 1.46}, "that resistivity from the small cell, in r²SCAN": {"relaxed": 1.35, "with the host's atoms left on their sites": 1.63, "relaxed, with spin–orbit coupling": 1.38}, "the relaxed defect, in r²SCAN": {"nearest atoms' distances from it, Å (and those of their sites in the perfect crystal)": ["4 Si at 2.58 (2.55)", "4 Si at 2.76 (2.74)", "2 Si at 2.80 (2.78)", "4 Ti at 3.19 (3.19)"], "largest move of a host atom, Å": 0.04, "swelling of the crystal at a fixed number of sites, Å³, from the stress": 1.2, "Bader charge, e": 0.88, "host atoms' median Bader charges, e": {"Ti": 1.25, "Si": -0.63}}, "search": {"starts": 1}}, {"defect": "Ta on the Si site", "the added resistivity in the dilute limit, in µΩ·cm per at.%, as a mean over directions": {"r²SCAN": 28.8, "PBEsol": 29.8, "RPBE": 29.2, "LAK": 27.4}, "the methods' range, as % of their mean": 8, "that resistivity along each axis, in r²SCAN": {"a": 28.0, "b": 28.9, "c": 29.4}, "that resistivity from the small cell, in r²SCAN": {"relaxed": 28.7, "with the host's atoms left on their sites": 28.9, "relaxed, with spin–orbit coupling": 28.6}, "the relaxed defect, in r²SCAN": {"nearest atoms' distances from it, Å (and those of their sites in the perfect crystal)": ["2 Ti at 2.63 (2.50)", "2 Si at 2.64 (2.57)", "2 Si at 2.71 (2.71)", "1 Ti at 2.73 (2.61)", "1 Si at 2.78 (2.84)", "2 Ti at 2.85 (2.82)", "2 Si at 3.01 (3.09)", "2 Si at 3.25 (3.31)"], "largest move of a host atom, Å": 0.12, "distance from the site's middle, Å": 0.17, "swelling of the crystal at a fixed number of sites, Å³, from the stress": 8.6, "Bader charge, e": 0.4, "host atoms' median Bader charges, e": {"Ti": 1.25, "Si": -0.63}}, "search": {"starts": 1}, "doubts": ["Some of these results are doubtful; see the notes after them."], "notes_on_the_results": {"doubts": ["In r²SCAN it lies 0.6 eV above two separate defects, Ta on the Ti site and Ti on the Si site, so it's probably only metastable against parting into those."]}}], "where it sits": {"about": "Each place's energy over the lowest one's, in eV, with any host atom that it replaces returned to the crystal. Vibrations are left out, and this doesn't say how much dissolves. The energies depend on the host's chemical potentials, and are given at the two outer bounds, where one of its own point defects costs nothing. A compound that forms a second phase first can stop an eV or more short of either. A functional is left out if those defects lack it, or if in it they would form by themselves. A place that is lowest at both bounds is lowest at any composition, and otherwise these don't settle it.", "at the bound that is rich in Ti": {"on the Ti site": {"r²SCAN": 0.0, "PBEsol": 0.0, "RPBE": 0.0}, "on the Si site": {"r²SCAN": 0.59, "PBEsol": 0.52, "RPBE": 0.53}}, "at the bound that is rich in Si": {"on the Ti site": {"r²SCAN": 0.0, "PBEsol": 0.0, "RPBE": 0.0}, "on the Si site": {"r²SCAN": 6.07, "PBEsol": 5.81, "RPBE": 5.58}}, "halfway between those": {"on the Ti site": {"r²SCAN": 0.0, "PBEsol": 0.0, "RPBE": 0.0}, "on the Si site": {"r²SCAN": 3.33, "PBEsol": 3.17, "RPBE": 3.05}}}, "series": ["The resistivity of Ta in place of an atom in conductors for wiring", "The resistivity of foreign atoms on the Ti site of TiSi2", "The resistivity of foreign atoms on the Si site of TiSi2"], "structures, in r²SCAN": {"crystal": {"primitive vectors, Å": [[2.3894, 4.1146, 0.0], [-2.3894, 4.1146, 0.0], [2.3894, 0.0, 4.2614]], "atoms, Å": ["Ti 1.1947 6.172 2.1307", "Ti 0 4.1146 0", "Si 1.1947 0.7206 2.1307", "Si 1.1947 3.394 2.1307", "Si 0 1.3367 0", "Si 0 6.8926 0"], "supercell, in primitive vectors": [[2, 0, 2], [-4, 2, 2], [2, -4, -2]]}, "Ta on the Ti site": {"place in the crystal, Å": [1.195, 6.172, 2.131], "nearest atoms, from there": ["Ta 0 0 0", "Si 1.216 -0.752 -2.148", "Si -1.216 0.752 -2.148", "Si 1.216 0.752 2.148", "Si -1.216 -0.752 2.148", "Si 2.409 -1.344 0.002", "Si 2.409 1.344 -0.002", "Si -2.409 -1.344 -0.002", "Si -2.409 1.344 0.002", "Si 0 2.795 0", "Si 0 -2.795 0", "Ti 1.192 2.053 -2.127", "Ti -1.192 -2.053 -2.127", "Ti 1.192 -2.053 2.127", "Ti -1.192 2.053 2.127", "Si -1.197 3.397 -2.134", "Si 1.197 3.397 2.134", "Si -1.197 -3.397 2.134", "Si 1.197 -3.397 -2.134", "Si -3.587 -0.717 -2.132", "Si -3.587 0.717 2.132", "Si 3.587 0.717 -2.132", "Si 3.587 -0.717 2.132", "Si -0.005 -1.338 -4.264", "Si 0.005 1.338 -4.264", "Si 0.005 -1.338 4.264", "Si -0.005 1.338 4.264"]}, "Ta on the Si site": {"place in the crystal, Å": [1.195, 0.721, 2.131], "nearest atoms, from there": ["Ta 0 -0.17 0", "Si -1.196 0.665 -2.198", "Si 1.196 0.665 2.198", "Si 0 2.612 0", "Ti -1.244 -0.723 2.245", "Ti 1.244 -0.723 -2.245", "Ti 2.418 1.333 0.018", "Ti -2.418 1.333 -0.018", "Si 2.389 -1.45 -0.056", "Si -2.389 -1.45 0.056", "Ti 0 -2.898 0", "Si -1.141 -2.005 -2.102", "Si 1.141 -2.005 2.102", "Si -1.169 2.001 2.12", "Si 1.169 2.001 -2.12", "Ti -1.194 3.409 -2.141", "Ti 1.194 3.409 2.141", "Ti 3.58 -0.727 2.128", "Ti -3.58 -0.727 -2.128", "Si -3.595 0.61 2.151", "Si 3.595 0.61 -2.151", "Si -1.219 -3.526 2.16", "Si 1.219 -3.526 -2.16", "Ti -0.011 1.353 4.304", "Ti 0.011 1.353 -4.304", "Si 0.008 -1.437 4.301", "Si -0.008 -1.437 -4.301"]}}, "run_times": ["r²SCAN relaxation of the perfect crystal in our DFT code (6 atoms): 26 s on 8 vCPUs (AMD EPYC).", "r²SCAN relaxations from several starts, without symmetry, in our DFT code, 2 runs (96 atoms): 593 to 1,061 s each on 16 vCPUs (Intel Xeon).", "r²SCAN search for lower electronic states in our DFT code, 2 runs (96 atoms): 314 to 732 s each on 16 vCPUs (AMD EPYC, Intel Xeon 6975P-C).", "PBEsol stresses of the perfect crystal, for its volume, in our DFT code (6 atoms): 46 s on 8 vCPUs (AMD EPYC).", "PBEsol search for lower electronic states in our DFT code, 2 runs (96 atoms): 161 to 313 s each on 16 vCPUs (AMD EPYC, Intel Xeon 6975P-C).", "RPBE stresses of the perfect crystal, for its volume, in our DFT code (6 atoms): 32 s on 8 vCPUs (AMD EPYC).", "RPBE search for lower electronic states in our DFT code, 2 runs (96 atoms): 333 to 412 s each on 16 vCPUs (AMD EPYC, Intel Xeon).", "r²SCAN relaxation in our DFT code, 2 runs (192 atoms): 344 to 387 s each on 16 vCPUs (AMD EPYC 9755, Intel Xeon 6975P-C).", "r²SCAN residual resistivity in our DFT code, 6 runs (96 to 192 atoms): 132 to 827 s each on 16 vCPUs (AMD EPYC, AMD EPYC 9755, Intel Xeon).", "PBEsol residual resistivity in our DFT code, 2 runs (192 atoms): 200 to 242 s each on 16 vCPUs (AMD EPYC, AMD EPYC 9R45).", "RPBE residual resistivity in our DFT code, 2 runs (192 atoms): 372 to 662 s each on 16 vCPUs (AMD EPYC, Intel Xeon 6975P-C).", "LAK stresses of the perfect crystal, for its volume, in our DFT code (6 atoms): 49 s on 8 vCPUs (AMD EPYC).", "LAK residual resistivity in our DFT code, 2 runs (192 atoms): 317 to 738 s each on 16 vCPUs (AMD EPYC, Intel Xeon).", "r²SCAN+SOC residual resistivity in our DFT code, in which at least one calculation stopped for want of memory, 2 runs: 321 to 1,462 s each on 16 vCPUs (AMD EPYC 9755, Intel Xeon).", "r²SCAN+SOC residual resistivity in our DFT code, 2 runs (96 atoms): 53 to 55 s each on one H100.", "r²SCAN single point on the perfect supercell in our DFT code, 2 runs (96 to 192 atoms): 23 to 41 s each on 16 vCPUs (AMD EPYC).", "PBEsol single point on the perfect supercell in our DFT code (192 atoms): 27 s on 16 vCPUs (AMD EPYC).", "RPBE single point on the perfect supercell in our DFT code (192 atoms): 26 s on 16 vCPUs (AMD EPYC).", "r²SCAN stresses of the perfect crystal, for its volume, in our DFT code (6 atoms): 47 s on 8 vCPUs (AMD EPYC)."]}